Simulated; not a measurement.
{"property": "capture of carriers at a defect's level", "host": "wurtzite GaN", "formula": "GaN", "space_group": "P6_3mc", "defect": "Sc on a site of Ga next to Zn on a site of Ga", "symbol": "Sc_Ga–Zn_Ga", "level": "(0/-1)", "series": ["Capture at the levels of Sc_Ga–Zn_Ga in wurtzite GaN", "Capture at the (0/-1) level of Sc_Ga in wurtzite GaN, alone and with a neighbouring defect", "Capture at the (0/-1) level of Zn_Ga in wurtzite GaN, alone and with a neighbouring defect"], "method": "Every value is calculated by DFT, and not measured, in our plane-wave PAW DFT code. Each is under its method's name: the screened hybrid HSE06; DD-r²SCAN, which is r²SCAN with a share of 1/ε∞ = 0.184 of unscreened exact exchange; the middle-range hybrid HISS; or plain r²SCAN, whose gap is too narrow. The cell has 156 sites, on r²SCAN's lattice, with one mean-value k-point and smooth cutoffs centred on 480 eV (HSE06 and HISS) and 510 eV (DD-r²SCAN and r²SCAN). Each charge's start came from a search of many sites, shapes and spins in r²SCAN and HSE06, on an earlier build. HSE06 relaxed those starts. To find two states that a downhill path joins, one charge's structure is then given the other charge and relaxed. Each method relaxed both states at those spins, and followed each along the line through the minima, with closed shells kept unpolarised. Lower electronic states were searched for at both minima's structures, and not at the other points. The points take a looser SCF tolerance than the default, which moved a test's energy by under 0.2 meV. Where the carrier leaves its orbital on the defect, the difference of the two curves is extended as a straight line. Levels have Kumagai and Oba's correction (Phys. Rev. B 89, 195205), and count from that method's own band edges. The ions beyond the cell are added, as a second vibration that a point charge displaces, to the relaxation energies, Huang–Rhys factors, light, barriers and cross-sections. Cross-sections follow Alkauskas, Yan and Van de Walle (Phys. Rev. B 90, 075202), on each method's anharmonic curves. All take HSE06's electron–phonon coupling with the bands within 26 meV of the edge, uncorrected for the cell's charge, and a point charge's Sommerfeld factor at HSE06's harmonic mean mass. That analysis is by our own code. There is no spin–orbit coupling, dispersion term, vibrational entropy or narrowing of the gap by vibrations.", "lab_check": {"result": "This kind missed most of the marks that were set before it was compared with measurements. Only its levels passed. The figures are HSE06's, mostly for Si, Ge and GaN, and no gate oxide or silicon nitride was checked.", "levels": "Passed in HSE06 and DD-r²SCAN, and missed in the other two. 55 of 57 were found, and missed by 0.13 eV on average (10% of the gap), and by up to 0.67. DD-r²SCAN's missed by 0.13, HISS's by 0.18 and r²SCAN's by 0.28. Differences within a host missed by 0.14 eV, which is 90% of their mean size, though those over 0.2 eV had the right sign in 93% of pairs. The only three in oxides (Ga₂O₃ and ZnO) were all about 0.4 eV too shallow (34 to 71% of their depth). HSE06's gaps of GaN and AlN are 8% too narrow, and the other hybrids' 5 to 16% too wide. Oxides' gaps may be further off.", "relaxation_energies": "Missed. 20 were too large by 0.17 eV on average (53% of the measured mean), as an offset and not a factor, and the other hybrids' were larger still. In GaN about 0.07 eV of that comes from how the measured ones are defined. Changes within a host were good to 28%, and those over 0.1 eV had the right sign in 96% of pairs. Ten phonon energies were 37% too low, largely as they leave out the ions beyond the cell.", "light": "Missed. All 16 energies were too low, by 0.45 eV on average (17%; DD-r²SCAN's missed by 12% and HISS's by 11%) and by up to 1.3 in ZnO, though changes over 0.2 eV within a host all had the right sign. Ten widths in GaN were within 11% on average, but their order was unreliable.", "cross_sections": "Missed badly. 30 of 44 got a value. The 16 that release under three times their relaxation energy were off by a median factor of 10, and by up to 10⁵. The other 14 were off by a median factor of about 6,000, and by up to 10¹⁰ or more, nearly all too low, as were all 7 at attractive centres.", "barriers": "Missed. The cross-sections' own had a value for only 11, which missed by 0.02 eV on average, or as much as their size. Of the 16 classical barriers on the curves, 8 were under 0.1 eV, and the rest were 0.12 to 2.3 eV. So a high barrier or a small cross-section here doesn't show that the real capture is slow."}, "known_error": "A random sample, of 69 levels of 25 defects, was repeated in HSE06 in a cell about twice as large, at one k-point. In gaps over 2 eV the levels moved by 0.3% of the gap on average, the relaxation energies by 1.5% of their mean and the barriers by 5% of theirs. In narrower gaps those were 1.3%, 7% and 27%, the last mostly in a few cases. Cross-sections typically moved under twofold, but at worst by over 10⁵ (in Ge). By the later, fuller set of those repeats, about one in nine distances between the minima, and one in seven Huang–Rhys factors, moved by 10% or more. Searching 26 crossings in all coordinates changed their barriers by about 20% of their mean, and lowered 5 by over 0.1 eV. In a small cell, VASP's HSE06 repeated 172 sums of the two relaxation energies to 0.3% of their mean in the wider gaps, and to 0.5% in the narrower. In one more it ended in another electronic state, and was 55% higher. A barrier that rests on an extended curve is rough. Searching 61 defects again, with three times the random moves, found a lower state at 7 of their 183 stable charges (4%).", "definitions": "Q is the mass-weighted distance along the straight line from the higher charge's minimum (x = 0) to the lower's (x = 1). A charge's relaxation energy is its energy at the other's structure above its own minimum. Its phonon energy is from the cell's curvature along Q about that minimum, and its Huang–Rhys factor counts the phonons in its relaxation. A barrier on the curves is the least classical energy at which the two states meet, with the carrier at its band's edge. Tunnelling or a crossing off the line can make a real activation energy far lower, and a repulsive centre's field adds to it. Marcus's is (released − λ)²/4λ, for the mean relaxation energy λ, where the two are within twofold. A capture is inverted if it releases more than the final charge's relaxation energy. Light's energies are vertical ones, between the level and that band's edge. They're given where they lie in the gap and both charges keep the carrier on the defect, and don't show that it glows. A width is at half height, for a Gaussian. It takes one vibration along the line for all those in the cell, and so is narrower than they would give wherever soft and stiff ones both take part. A cross-section is for direct capture by many phonons alone, into one final structure, and is the coefficient over √(3kT/m), with the density-of-states mass. It leaves out capture through excited or hydrogen-like states, other vibrations, Auger capture and light, so a real one can be far larger. The carrier is taken to be in its band, though many oxides trap holes by themselves. A host's atom between the sites, with an empty site beside it, has sometimes just swung aside by about 1 Å, with its bonds whole. A small v is a vacancy.", "notes_with_values_in_HSE06_unless_they_name_another_method": ["Some of these results are doubtful; see the notes after them."], "band_gap_eV": {"HSE06": 3.21, "DD-r²SCAN": 3.69, "HISS": 4.06, "r²SCAN": 2.36}, "level_above_valence_band_eV": {"HSE06": 0.34, "DD-r²SCAN": 0.6, "HISS": 0.67, "r²SCAN": 0.15}, "distance_between_the_minima_u½Å": {"HSE06": 1.56, "DD-r²SCAN": 1.88, "HISS": 2.51, "r²SCAN": 0.45}, "longest_move_of_an_atom_Å": {"HSE06": 0.12, "DD-r²SCAN": 0.16, "HISS": 0.24, "r²SCAN": 0.02}, "part_of_each_relaxation_energy_from_ions_beyond_the_cell_eV": 0.14, "states": [{"charge": 0, "net_spin_μB": 1, "structure_in_HSE06": "One Sc lies on a 4-fold site of Ga, with 4 N at 2.06 Å. One Zn lies on a 4-fold site of Ga, with 4 N at 1.97 to 2.22 Å. Those two atoms are 3.11 Å apart.", "relaxation_is_a_rough_one_from_an_extended_curve_in": "HSE06, DD-r²SCAN and HISS", "relaxation_energy_eV": {"HSE06": 0.39, "DD-r²SCAN": 0.39, "HISS": 0.66, "r²SCAN": 0.17}, "phonon_energy_meV": {"HSE06": 27, "DD-r²SCAN": 27, "HISS": 26, "r²SCAN": 31}, "Huang_Rhys_factor": {"HSE06": 10.0, "DD-r²SCAN": 11.0, "HISS": 21.0, "r²SCAN": 2.4}}, {"charge": -1, "net_spin_μB": 0, "structure_in_HSE06": "One Sc lies on a 4-fold site of Ga, with 4 N at 2.02 to 2.07 Å. One Zn lies on a 4-fold site of Ga, with 4 N at 2.02 to 2.03 Å. Those two atoms are 3.20 Å apart.", "relaxation_energy_eV": {"HSE06": 0.55, "DD-r²SCAN": 0.69, "HISS": 0.96, "r²SCAN": 0.18}, "phonon_energy_meV": {"HSE06": 39, "DD-r²SCAN": 39, "HISS": 38, "r²SCAN": 39}, "Huang_Rhys_factor": {"HSE06": 12.0, "DD-r²SCAN": 16.0, "HISS": 23.0, "r²SCAN": 2.5}}], "electron_capture": {"reaction": "Sc_Ga–Zn_Ga(0) + e⁻ → Sc_Ga–Zn_Ga(-1)", "centre": "neutral", "energy_released_eV": {"HSE06": 2.87, "DD-r²SCAN": 3.09, "HISS": 3.39, "r²SCAN": 2.21}, "barrier_rests_on_an_extended_curve_in": "r²SCAN", "barrier_on_the_curves_eV": {"r²SCAN": "over 2.5"}, "Marcus's_barrier_eV": {"HSE06": "over 2.5", "DD-r²SCAN": "over 2.5", "HISS": 2.06, "r²SCAN": "over 2.5"}, "emitted_light_eV": {"HSE06": 2.32, "DD-r²SCAN": 2.41, "HISS": 2.43, "r²SCAN": 2.03}, "its_width_at_0_K_eV": {"HSE06": 0.42, "DD-r²SCAN": 0.45, "HISS": 0.47, "r²SCAN": 0.29}, "doubts_on_the_cross_section": "In HSE06 the capture releases over three times its relaxation energy, where one vibration gives far too little, and other routes usually take over.", "direct_multiphonon_cross_section_at_300_K_cm²": {"HSE06": "under 1e-24", "DD-r²SCAN": "under 1e-24", "HISS": "under 1e-24", "r²SCAN": "under 1e-24"}, "in_HSE06": {"coupling_eV_per_u½Å": 0.013, "coupling_taken_at": "Sc_Ga–Zn_Ga(0)", "Sommerfeld_factor_at_300_K": 1.0}}, "hole_capture": {"reaction": "Sc_Ga–Zn_Ga(-1) + h⁺ → Sc_Ga–Zn_Ga(0)", "centre": "attractive", "energy_released_eV": {"HSE06": 0.34, "DD-r²SCAN": 0.6, "HISS": 0.67, "r²SCAN": 0.15}, "barrier_rests_on_an_extended_curve_in": "HSE06, DD-r²SCAN and HISS", "barrier_on_the_curves_eV": {"HSE06": 0.0, "DD-r²SCAN": 0.04, "HISS": 0.0, "r²SCAN": 0.0}, "Marcus's_barrier_eV": {"HSE06": 0.01, "DD-r²SCAN": 0.0, "HISS": 0.01, "r²SCAN": 0.0}, "absorbed_light_that_frees_the_carrier_eV": {"HSE06": 0.89, "DD-r²SCAN": 1.28, "HISS": 1.63, "r²SCAN": 0.33}, "doubts_on_the_cross_section": "An attractive centre often captures much faster through its hydrogen-like states.", "direct_multiphonon_cross_section_at_300_K_cm²": {"HSE06": 5.5e-15, "DD-r²SCAN": 4.1e-15, "HISS": 1.3e-14, "r²SCAN": 9.4e-16}, "its_range_among_the_hybrids_in_decades": 0.5, "in_HSE06": {"coupling_eV_per_u½Å": 0.007, "coupling_taken_at": "Sc_Ga–Zn_Ga(0)", "Sommerfeld_factor_at_300_K": 12.0, "coefficient_at_300_K_cm³_per_s": 5.5e-08, "cross_section_cm²": {"150 K": 1.2e-14, "450 K": 3.3e-15}, "its_activation_energy_near_300_K_eV": -0.03}}, "agreement_between_methods": {"the_level_lies": {"in the gap's lower half": "HSE06, DD-r²SCAN, HISS and r²SCAN"}, "the_lower_barrier_on_the_curves_is": {"the hole's": "HSE06, DD-r²SCAN, HISS and r²SCAN"}, "the_electron's_capture_is": {"inverted": "HSE06, DD-r²SCAN, HISS and r²SCAN"}, "the_hole's_capture_is": {"not inverted": "HSE06 and r²SCAN", "inverted": "DD-r²SCAN and HISS"}, "range_of_λ_among_the_hybrids_as_percent_of_its_mean": 56}, "atoms_in_HSE06": {"orbital_that_takes_the_carrier": "By Löwdin's projections at x = 0.5 and one k-point, which can make like atoms differ, it has 40% on N7 (mostly p) and 8% on N1 (mostly p), and 10% on the half of the atoms that is furthest from the defect.", "bonds_and_near_distances_that_change_most_Å_from_0_to_-1": ["N7–Zn1 2.219 → 2.027", "N1–Zn1 1.968 → 2.025", "N2–Zn1 1.978 → 2.028", "N3–Zn1 1.979 → 2.028", "N7–Ga2 1.954 → 1.906", "N7–Ga1 1.953 → 1.906"], "columns": "atom | place at x = 0, in Å from the defect's middle | move to x = 1, in Å | moments at x = 0 and 1, in μB | Bader charges likewise", "nearest_atoms": ["Sc1 | -0.80 0.46 -1.25 | 0.01 -0.01 -0.01 | 0.01 0.00 | 1.95 1.94", "Zn1 | 0.80 -0.46 1.25 | -0.01 0.01 0.12 | 0.06 0.00 | 1.12 1.11", "N1 | -0.86 0.49 0.82 | -0.02 0.01 -0.05 | 0.08 0.00 | -1.68 -1.72", "N2 | 2.45 0.50 0.71 | 0.00 0.00 -0.02 | 0.03 0.00 | -1.66 -1.68", "N3 | 0.79 -2.37 0.71 | 0.00 0.00 -0.03 | 0.03 0.00 | -1.66 -1.68", "N4 | -0.80 2.41 -1.90 | 0.00 0.00 -0.01 | 0.00 0.00 | -1.74 -1.74", "N5 | -2.49 -0.51 -1.90 | 0.00 0.00 -0.01 | 0.00 0.00 | -1.74 -1.74", "N6 | 0.89 -0.51 -1.89 | 0.01 -0.01 -0.02 | 0.00 0.00 | -1.74 -1.74", "N7 | 0.78 -0.45 3.46 | 0.01 0.00 -0.07 | 0.52 0.00 | -1.37 -1.68", "Ga1 | 0.78 -2.34 3.94 | 0.00 0.07 0.00 | 0.01 0.00 | 1.69 1.69", "Ga2 | 2.42 0.49 3.95 | -0.06 -0.03 0.00 | 0.01 0.00 | 1.69 1.69", "Ga3 | -0.86 0.49 3.94 | 0.06 -0.03 0.00 | 0.01 0.00 | 1.70 1.69"]}, "curves_in_HSE06": {"columns": "x | Q in u½Å | the cell's energy in eV above its own minimum, of Sc_Ga–Zn_Ga(0) | of Sc_Ga–Zn_Ga(-1). Brackets mark a point that the curve leaves out, as one charge's electrons are changing their state there or before it, and a dash one that wasn't obtained.", "points": ["-3.21 | -5.02 | 2.592 | 5.778", "-2.36 | -3.69 | 1.398 | 3.887", "-1.57 | -2.45 | 0.609 | 2.398", "-0.83 | -1.30 | 0.164 | 1.284", "0.00 | 0.00 | 0.000 | 0.411", "0.25 | 0.39 | 0.013 | 0.237", "0.50 | 0.78 | 0.049 | 0.108", "0.75 | 1.17 | (0.100) | 0.028", "1.00 | 1.56 | (0.142) | 0.000", "1.57 | 2.45 | (0.317) | 0.155", "2.10 | 3.29 | (0.796) | 0.628", "2.60 | 4.07 | (1.604) | 1.435", "3.09 | 4.83 | (2.812) | 2.646"]}, "host_crystal": {"primitive_cell_Å": ["3.1839 0.0000 0.0000", "-1.5920 2.7574 0.0000", "0.0000 0.0000 5.1846"], "supercell_matrix": [[3, -1, 1], [-2, -3, 2], [1, -2, -2]], "nearest_image_Å": 12.6, "means_over_directions_in_r²SCAN": {"optical_permittivity": 5.43, "static_permittivity": 9.95, "mean_longitudinal_optical_phonon_meV": 91}, "masses_of_one_band_and_valley_in_HSE06": {"electron": {"density_of_states": 0.2, "harmonic_mean": 0.2}, "hole": {"density_of_states": 1.4, "harmonic_mean": 0.51}}}, "notes_on_the_results": {"notes_with_values_in_HSE06_unless_they_name_another_method": ["In r²SCAN the carrier's orbital reaches across much of the cell, so its values may depend on the cell's size."]}, "run_times": ["HSE06 relaxation and search for lower electronic states in our DFT code, 3 runs (156 atoms): 25 to 30 s each on one H100.", "HSE06 in our DFT code: both charges' relaxations, the points of both curves, and the searches for lower electronic states (156 atoms): 196 s on one H100.", "HSE06 relaxation of the perfect supercell, and band edges in the primitive cell, in our DFT code (156 atoms): 19 s on one H200.", "HSE06 electron–phonon couplings with the band edges in our DFT code (156 atoms): 140 s on one H100.", "DD-r²SCAN in our DFT code: both charges' relaxations, the points of both curves, and the searches for lower electronic states (156 atoms): 236 s on one H100.", "DD-r²SCAN relaxation of the perfect supercell, and band edges in the primitive cell, in our DFT code (156 atoms): 17 s on one H200.", "HISS in our DFT code: both charges' relaxations, the points of both curves, and the searches for lower electronic states (156 atoms): 307 s on one H100.", "HISS relaxation of the perfect supercell, and band edges in the primitive cell, in our DFT code (156 atoms): 28 s on one H200.", "r²SCAN in our DFT code: both charges' relaxations, the points of both curves, and the searches for lower electronic states (156 atoms): 836 s on 32 vCPUs (AMD EPYC 9755).", "r²SCAN relaxation of the perfect supercell, and band edges in the primitive cell, in our DFT code (156 atoms): 12 s on one H200."]}